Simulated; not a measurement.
{"formula": "LiSn", "space_group": "P2/m", "property": "electric field gradients and quadrupole couplings", "method": {"name": "r²SCAN", "program": "dft", "known_error": "In our tests on 74 crystals, 83 quadrupole couplings of various elements lay typically 10% from the measured ones, and within 25% four times in five, though small ones can be far off."}, "notes": ["The gradients are for atoms at rest. Vzz is the tensor's principal value of largest size. A coupling is the size of eQVzz/h, for the isotope's tabulated quadrupole moment Q (Stone, IAEA, INDC(NDS)-0833, 2021). A site's number counts its element's sites in the structure's order.", "Spin–orbit coupling is left out, which can move the gradients at and beside Sn. In our tests it moved some heavy elements' by next to nothing, and Bi's in Bi₂Se₃ by over half."], "caution": "Some of these results are doubtful; see the notes after them.", "values": {"sites": {"Li1": {"Vzz_1e21_V_per_m2": 0.05, "asymmetry": 0.61, "Vzz_axis": "at 46° to its shortest bond (to Li)", "isotope": "7Li", "quadrupole_coupling_size_MHz": 0.045, "highest_NQR_line_MHz": 0.024}, "Li2": {"Vzz_1e21_V_per_m2": 0.01}, "Sn1": {"Vzz_1e21_V_per_m2": -13.5, "asymmetry": 0.24}, "Sn2": {"Vzz_1e21_V_per_m2": -6.11, "asymmetry": 0.62}}}, "structure": {"cell": {"a": 5.202, "b": 3.174, "c": 7.733, "beta": 104.87}, "sites": [["Li", "1a", 0, 0, 0], ["Li", "2m", 0.2247, 0, 0.6732], ["Sn", "1e", 0.5, 0.5, 0], ["Sn", "2n", 0.2667, 0.5, 0.3404]], "relaxed_in": "r²SCAN", "starting_structure": "a measured one from the Crystallography Open Database"}, "ground_state": {"method": "r²SCAN", "program": "dft", "energy_above_hull_meV_per_atom": 0, "magnetic_order": "none"}, "notes_on_the_results": {"notes": ["At Sn1 and Sn2, a coarser mesh of k-points may change the gradient by up to a quarter, or by 0.04 × 10²¹ V/m² where it is small.", "At Li2 the asymmetry comes out as 0.57, with Vzz towards a neighbouring Li, and 7Li's coupling and highest NQR line as 0.014 and 0.007 MHz. Only Vzz is given as a value, and it shows only that the gradient is near zero, since in a metal so small a one may be mostly the k-mesh's noise."]}, "run_times": {"this_property": ["r²SCAN single point with electric field gradients, 2 runs (6 atoms): 9 s (1,512 k-points) and 15 s (3,168 k-points) on 16 vCPUs (AMD EPYC)."]}}